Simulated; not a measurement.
{"formula": "Y2Nb4Zn3C3", "space_group": "C2/c", "property": "orbital make-up of the electronic states", "method": {"name": "r²SCAN, with Löwdin's projections of the states", "program": "our DFT code", "known_error": "In our tests on 61 crystals, our DFT code and VASP agreed within 0.05 eV on a centre and 1 point on a share nine times in ten, but another choice of orbitals often changes a share by 10 to 60% of itself, and typically moves a centre by 0.1 eV, or by 0.3 for an early metal's d and 0.7 for a metal's p."}, "notes": ["Our DFT code projects the states on free atoms' orbitals, made orthogonal by Löwdin's method, and our own script averages over energy, so counts and shares are approximate.", "A shell's centre is the mean energy of the middle 80% of its filled states, over all its element's atoms, and its marks are the means around their 10% and 90% points. Its count includes its share of the bonds, so a formally empty shell has one too.", "In our tests against measurement (in arXiv:1505.05245 and arXiv:2007.11150), r²SCAN put the d states of Zn and Cd 1.6 to 3.2 eV too high.", "Energies are from the Fermi level, and states are counted down to −17 eV. A shell may have gaps between its marks, so its centre is a mean and needn't be a level. Weight in a distant band can pull a mark far out, and the centre too.", "Densities of states are of both spins, and are converged to about 5%, except beside narrow peaks and in dips. Those at the Fermi level are averaged over about 0.1 eV, so beside a steep edge they take in its tail.", "The rest of the states lies in shells that aren't named, such as most elements' outer s, or in no orbital, as between the atoms. Most metals' empty p shells aren't projected on, so their neighbours' counts and shares take in part of that weight.", "The d shell of Y is wide enough to take in part of the neighbours' states, so its weight in the filled states and at the Fermi level can be too high."], "structure": {"cell": {"a": 9.713, "b": 5.618, "c": 14.287, "beta": 103.38}, "sites": [["Y", "8f", 0.0407, 0.0808, 0.8833], ["Nb", "8f", 0.1097, 0.4063, 0.0803], ["Nb", "8f", 0.228, 0.4203, 0.4196], ["Zn", "4e", 0, 0.4247, 0.25], ["Zn", "8f", 0.2462, 0.1605, 0.2518], ["C", "4c", 0.25, 0.25, 0], ["C", "8f", 0.0867, 0.2608, 0.4999]], "relaxed_in": "r²SCAN", "starting_structure": "a calculated one from the Open Quantum Materials Database"}, "values": {"filled_shells": {"Y 4d": {"electrons_per_atom": 2.2, "centre_eV": -2.46, "lower_mark_eV": null, "upper_mark_eV": -0.4}, "Nb 4d": {"electrons_per_atom": 4.2, "centre_eV": -2.75, "lower_mark_eV": null, "upper_mark_eV": -0.6}, "Zn 3d": {"electrons_per_atom": 9.9, "centre_eV": -7.04, "lower_mark_eV": -7.4, "upper_mark_eV": -6.8}, "C 2p": {"electrons_per_atom": 3.2, "centre_eV": -3.8, "lower_mark_eV": -5.0, "upper_mark_eV": -2.3}}, "states_at_the_fermi_level_per_eV_per_atom": 0.43, "mean_states_per_eV_per_atom_in_ranges_from_the_fermi_level": {"−1.5 to 0 eV": 0.57, "−0.3 to 0 eV": 0.45, "0 to 0.3 eV": 0.45, "0 to 1.5 eV": 0.45}, "shares_at_the_fermi_level_percent": {"Nb 4d": 55, "Y 4d": 19, "C 2p": 7, "Zn 3d": 1, "the rest": 18}, "states_at_the_fermi_level_per_eV_per_atom_of_its_element": {"Y 4d": 0.49, "Nb 4d": 0.7, "Zn 3d": 0.014, "C 2p": 0.12}}, "ground_state": {"method": "r²SCAN", "program": "our DFT code", "energy_above_hull_meV_per_atom": 29, "magnetic_order": "none"}, "notes_on_the_results": {"notes": ["Part of Y 4d lies far down, among the s bands, which pull its lower mark down to −7.5 eV, so that isn't given as a value.", "Part of Nb 4d lies far down, among the s bands, which pull its lower mark down to −7.1 eV, so that isn't given as a value.", "Within 1.5 eV of the Fermi level the density of states, per eV and atom and averaged over about 0.1 eV, is highest (0.75) at the lower end of that range. Within 1.5 eV of the Fermi level it is lowest (0.39) at +0.40 eV."]}, "run_times": {"this_property": ["Our DFT code, r²SCAN single point with density of states (24 atoms, 8×8×8 k-mesh, 14×14×14 k-mesh for the density of states): 4.3 min on 16 vCPUs (AMD EPYC)."]}}